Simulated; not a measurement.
{"formula": "Ca2InNbO6", "space_group": "P2_1/c", "property": "the electronic and static permittivities, Born charges and optical vibrations at Γ", "method": {"name": "the dielectric response, starting from the crystal as relaxed in HSE06", "program": "our DFT code", "run_in": "HSE06", "by_quantity": ["birefringence: HSE06, of the electrons alone, at long wavelengths; in size", "refractive index: HSE06, of the electrons alone, at long wavelengths"], "in_general": "Perturbation theory gives the electronic permittivity and, except in most magnets, the Born charges. Where it can't take the ground state's functional, another stands in. Harmonic vibrations give the ions' part. Against measurements, r²SCAN's electronic permittivity was typically 5% off (HSE06's 2%), at worst 31% high or 66% low, and the top frequency 3%. Across 120 crystals, r²SCAN's static permittivity was typically 4% off below 20, and 21% above. Our DFT code gives the electrons' response and force constants. A repeat uses VASP. Our own scripts take slopes where runs give only forces or Berry phases, impose symmetry and sum rules, find the modes, and apply Gonze and Lee's formulas.", "caveats": ["Our DFT code calculated the response to a field and the vibrations at Γ by perturbation theory in HSE06, for the relaxed crystal. The force constants come from a coarser k-mesh than usual, and are corrected by the change that r²SCAN shows between the two. The field's k-mesh was a little too coarse. So the response is corrected by two thirds of the change that r²SCAN shows from that mesh to a converged one, since HSE06's electronic permittivity changed by about that share in our tests."]}, "values": {"electronic_permittivity": 4.12, "static_permittivity": 28.5, "refractive_index": 2.029, "birefringence": 0.021, "lowest_optical_vibration_at_Γ_in_cm⁻¹": 98, "highest_vibration_at_Γ_without_the_longitudinal_shift_in_cm⁻¹": 792, "highest_vibration_at_Γ_with_the_longitudinal_shift_in_cm⁻¹": 792}, "structure": {"cell": {"a": 5.511, "b": 5.709, "c": 9.651, "beta": 124.94}, "sites": [["Ca", "4e", 0.2613, -0.0533, 0.7473], ["In", "2a", 0, 0, 0], ["Nb", "2d", 0.5, 0, 0.5], ["O", "4e", 0.1578, -0.0398, 0.2616], ["O", "4e", 0.2603, 0.1903, 0.5504], ["O", "4e", 0.3724, 0.7138, 0.5588]], "relaxed_in": "HSE06", "starting_structure": "a measured one from the Crystallography Open Database"}, "notes_on_the_results": {"notes": ["Our DFT code calculated the response to a field and the vibrations at Γ by perturbation theory in HSE06, for the relaxed crystal. The force constants come from a coarser k-mesh than usual, and are corrected by the change that r²SCAN shows between the two. The field's k-mesh was a little too coarse. So the response is corrected by two thirds of the change that r²SCAN shows from that mesh to a converged one, since HSE06's electronic permittivity changed by about that share in our tests. Uncorrected, its mean is 4.07.", "Electronic permittivity ε∞, with the ions held: 4.15 along b, and from 4.06 to 4.13 in the plane of a and c, with a mean of 4.12. Well below the gap and above the vibrations, the mean gives a refractive index of 2.029, and the birefringence is 0.021.", "Born charges in e, as means over directions: Ca +2.42, In +3.94, Nb +6.71, O1 −2.58 (principal values −4.08, −1.98 and −1.68), O2 −2.57 (principal values −4.08, −1.87 and −1.76), O3 −2.59 (principal values −4.21, −1.82 and −1.76).", "Static permittivity, with the ions free and the cell held: 23.9 along b, and from 23.7 to 38.0 in the plane of a and c, with a mean of 28.5. Of the 24.4 that the ions add to the mean, 4.71 comes from the vibration at 101 cm⁻¹ (kinetic energy 42% O, 32% In, 15% Nb and 10% Ca), 3.25 from that at 199 cm⁻¹ (49% O, 38% In and 11% Nb) and 2.15 from that at 142 cm⁻¹ (40% In, 35% Ca and 20% O). The polar vibrations' mean frequency, weighted by what each adds and taken over inverse squares, is 161 cm⁻¹.", "Optical vibrations at Γ, without the longitudinal shift, run from 98 to 792 cm⁻¹, and number 57. The lowest one's kinetic energy is 31% Nb, 28% O, 28% In and 14% Ca, and the highest one's 100% O. With the field that a long polar wave brings, the polar vibrations reach 748 cm⁻¹ at most, so the highest frequency is still the 792 of one that isn't polar."]}, "run_times": {"this_calculation": ["Our DFT code, HSE06 DFPT Γ-point phonons with their ground state (20 atoms, 18 k-points): 35 min on 16 vCPUs (AMD EPYC).", "Our DFT code, r²SCAN DFPT Γ-point phonons with their ground state, 2 runs (20 atoms): 3.6 min (18 k-points) and 3.7 min (36 k-points) on 16 vCPUs.", "Our DFT code, HSE06 single point (20 atoms, 12 k-points): 20 s on 16 vCPUs (AMD EPYC).", "Our DFT code, HSE06 DFPT permittivity and Born charges with their ground state (20 atoms, 12 k-points): 13 min on 16 vCPUs (Intel Xeon).", "Our DFT code, r²SCAN DFPT permittivity and Born charges with their ground state, 2 runs (20 atoms): 29 s (12 k-points) and 1.7 min (36 k-points, 144-point k-mesh for the field's response in a reduced basis) on 16 vCPUs (AMD EPYC).", "Together these used 15 vCPU-hours."]}}